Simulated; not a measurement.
{"formula": "RbUWO6", "space_group": "Imma", "property": "electric field gradients and quadrupole couplings", "method": {"name": "r²SCAN+U (U = 1 eV on uranium and 3 eV on W)", "program": "dft", "known_error": "In our tests on 74 crystals, none a known magnet or with a U, 83 quadrupole couplings lay typically 10% from the measured ones, but small ones can be far off, and in four salts with nearly degenerate d orbitals Fe's Mössbauer splittings were mostly 1.6 to 3 times too large."}, "notes": ["The gradients are for atoms at rest. Vzz is the tensor's principal value of largest size. A coupling is the size of eQVzz/h, for the isotope's tabulated quadrupole moment Q (Stone, IAEA, INDC(NDS)-0833, 2021). A site's number counts its element's sites in the structure's order.", "Spin–orbit coupling is left out, which can move the gradients at and beside U and W. In our tests it moved some heavy elements' by next to nothing, and Bi's in Bi₂Se₃ by over half.", "We haven't compared a gradient at W with measurement, so the known error doesn't cover it.", "The gradients are those of the magnetic state, whose order, uneven filling of the orbitals or slight distortion can give a site a gradient or an asymmetry that the structure's symmetry forbids. Where it makes a site's atoms differ, the largest is given. An NQR line leaves out the hyperfine field of that order, which would split it.", "The remaining notes are on the crystal's structure and ground state.", "The ground state's moments on uranium are the spins alone, without the orbital moments that spin–orbit coupling brings. The real moments on uranium, and their order, may be quite different, or they may vanish.", "In our tests on UO₂, CeO₂ and CeF₃, the gap in r²SCAN+U was about 1 to 3 eV too narrow (against the measured gaps in Chen and Kaltsoyannis, J. Phys. Chem. C 126, 11426, 2022; Lukens et al., Chemical Science, 2023; and Itoh et al., Journal of Luminescence, 2009).", "With spin–orbit coupling a gap in r²SCAN+U is usually too narrow, so it needn't be nearer the real one than the gap without.", "r²SCAN+U can choose the wrong magnetic order, or give one to a crystal that really has none."], "caution": "Some of these results are doubtful; see the notes after them.", "values": {"sites": {"Rb": {"Vzz_1e21_V_per_m2": -0.34, "asymmetry": 0.22, "Vzz_axis": "along b", "isotope": "87Rb", "quadrupole_coupling_size_MHz": 1.11, "highest_NQR_line_MHz": 0.56}, "U": {"Vzz_1e21_V_per_m2": null}, "W": {"Vzz_1e21_V_per_m2": 9.24, "asymmetry": 0.25}, "O1": {"Vzz_1e21_V_per_m2": 3.93, "asymmetry": 0.15, "isotope": "17O", "quadrupole_coupling_size_MHz": 2.44, "highest_NQR_line_MHz": 0.728}, "O2": {"Vzz_1e21_V_per_m2": 0.89, "asymmetry": 0.48, "isotope": "17O", "quadrupole_coupling_size_MHz": 0.552, "highest_NQR_line_MHz": 0.159}, "O3": {"Vzz_1e21_V_per_m2": 1.73, "asymmetry": 0.99, "isotope": "17O", "quadrupole_coupling_size_MHz": 1.07, "highest_NQR_line_MHz": 0.284}}}, "structure": {"cell": {"a": 7.42, "b": 7.786, "c": 10.797}, "sites": [["Rb", "4e", 0, 0.25, 0.6196], ["U", "4a", 0, 0, 0], ["W", "4c", 0.25, 0.25, 0.25], ["O", "4e", 0, 0.25, 0.2941], ["O", "4e", 0, 0.25, 0.9217], ["O", "16j", 0.2072, 0.0757, 0.1294]], "relaxed_in": "r²SCAN+U (U = 1 eV on uranium and 3 eV on W)", "starting_structure": "a calculated one from the Alexandria database"}, "ground_state": {"method": "r²SCAN+U", "program": "dft", "energy_above_hull_meV_per_atom": 28, "magnetic_order": "antiferromagnetic"}, "notes_on_the_results": {"notes": ["In 10²¹ V/m², Vzz comes out as +7.74 (asymmetry 0.19) at U. That isn't given as a value, since the f shell may be partly filled, and this calculation can't be relied on for which of its orbitals are filled.", "Where the asymmetry is near 1, Vzz's sign and axis say little.", "The remaining notes are on the crystal's structure and ground state.", "The electrons with a U may settle in several states, and this is the lowest that a search found in this cell.", "The ground state's band edges weren't searched for again with spin–orbit coupling, so its gap with that may be too wide."]}, "run_times": {"this_property": ["r²SCAN+U single point with electric field gradients (36 atoms, 64 k-points, spin-polarised): 70 s on 16 vCPUs (Intel Xeon)."]}}